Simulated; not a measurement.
{"material": "amorphous Zr₀.₆Si₀.₄O₁.₂₂N₀.₅₂ on GaN", "family": "amorphous insulators on GaN and silicon carbide", "design": {"channel": "GaN", "host": "Zr", "guest": "Si", "share": 0.4, "nitrogen": 0.3}, "what": "one cell of amorphous Zr₀.₆Si₀.₄O₁.₂₂N₀.₅₂", "formula": "Zr24N20O50Si16", "method": "Quenched from the melt with the learned potential PET-MAD, which also gave the vibrations, and relaxed with its cell in r²SCAN (our DFT code). The gap with vibrations is from one snapshot, so its difference from the gap at rest is noisy. A gap is at Γ. It passes over one filled level for every 20 anions, and up to as many empty ones that are spread over fewer than ten atoms. The optical permittivity is from r²SCAN in VASP.", "check_against_measurements": {"summary": "Barriers for holes were compared with 18 photoemission values from three groups, mostly of simple oxides on GaN. A change of insulator within one group's values was 0.63 eV off, against 1.03 eV for predicting no change, but among the metal oxides alone it was hardly better than predicting no change. Barriers for electrons failed the same check (1.6 eV off, no better than no change), and oxynitrides, the interface's own dipole and the other properties are unchecked.", "properties": {"barrier for holes": {"bar": "missed, with an error in a change of 0.63 eV, where 0.5 was allowed and predicting no change gives 1.03", "least_change_taken_as_resolved": "0.65 eV"}}, "failed": {"barrier for electrons": "an error in a change of 1.63 eV, against a bar of 0.50 and 1.60 for predicting no change"}}, "known_limit": "Against 12 measured cases on GaN and SiC, ten of this method's conduction edges were within about 0.8 eV, as often high as low. MgO's was about 3 eV too low, and that of an oxide of Al and Ti 1.5 eV too high. So a change in the barrier for electrons between insulators was no better than predicting none.", "caveats": ["By our own rule, a cell is partly crystallised if its cations' strongest Bragg peak is over half a perfect crystal's. Glassy ones have 0.15 to 0.4 of it, and some lie between.", "The hybrid's gaps of these glasses can miss those of real films by about 2 eV either way. Silica's is 9.9 eV against a measured 8.9 (Afanas'ev and Stesmans, 2000), and MgO's barriers on GaN are 2.3 eV for holes and 0.1 for electrons, against a measured 1.2 and 2.8 (Supardan and colleagues, 2019)."], "quench_ps": 14.4, "partly_crystallised": false, "density_g_cm3": 4.156, "optical_permittivity_zz": 4.13, "gap_ev": {"r2scan": 3.35, "hse06": 4.264, "dielectric_dependent_pbe0": 4.956, "dielectric_dependent_pbe0_with_vibrations": 4.87}, "cations": {"Si": {"anions_around": 4.0, "median_bond_angstrom": 1.665}, "Zr": {"anions_around": 5.833, "median_bond_angstrom": 2.152}}, "largest_force_left_ev_angstrom": 0.042, "structure_from_learned_potential": {"lattice_angstrom": [[11.308, 0.0, 0.0], [0.0, 11.308, 0.0], [0.0, 0.0, 11.308]], "sites_fractional": [["Si", 0.7983, 0.8464, 0.4978], ["O", 0.5452, 0.4513, 0.9165], ["O", 0.3693, 0.3295, 0.8911], ["Si", 0.0237, 0.4275, 0.8265], ["N", 0.0488, 0.1102, 0.2484], ["N", 0.0783, 0.7178, 0.5562], ["N", 0.5494, 0.8745, 0.0663], ["Zr", 0.4769, 0.5013, 0.6444], ["O", 0.779, 0.9389, 0.6057], ["O", 0.8301, 0.2127, 0.1676], ["O", 0.1569, 0.5492, 0.156], ["O", 0.7105, 0.4376, 0.3012], ["O", 0.1732, 0.7283, 0.8326], ["N", 0.7987, 0.3069, 0.5884], ["Zr", 0.3184, 0.7338, 0.7184], ["Si", 0.9153, 0.3633, 0.5197], ["Zr", 0.5234, 0.4655, 0.2993], ["O", 0.9137, 0.3142, 0.3783], ["Si", 0.5687, 0.7301, 0.4539], ["Zr", 0.0231, 0.4722, 0.3135], ["O", 0.6521, 0.5005, 0.7125], ["Si", 0.3695, 0.2646, 0.7548], ["Zr", 0.734, 0.2517, 0.3205], ["O", 0.9948, 0.0843, 0.564], ["Zr", 0.7411, 0.913, 0.0988], ["O", 0.0466, 0.3039, 0.5598], ["O", 0.7075, 0.2427, 0.935], ["N", 0.7478, 0.4732, 0.0407], ["O", 0.7476, 0.1425, 0.7484], ["Zr", 0.1716, 0.4379, 0.5733], ["Zr", 0.1374, 0.1634, 0.9127], ["O", 0.9779, 0.1656, 0.0141], ["N", 0.5037, 0.2928, 0.6811], ["O", 0.4331, 0.9327, 0.2595], ["Zr", 0.1876, 0.8319, 0.9937], ["Si", 0.2945, 0.5868, 0.1311], ["N", 0.8318, 0.7099, 0.5544], ["Zr", 0.8213, 0.1075, 0.5867], ["O", 0.3127, 0.6047, 0.5825], ["N", 0.5942, 0.6474, 0.3328], ["N", 0.2963, 0.1364, 0.7841], ["Zr", 0.0183, 0.6996, 0.7399], ["Si", 0.4037, 0.4775, 0.9017], ["N", 0.1746, 0.9505, 0.1343], ["N", 0.9375, 0.5026, 0.1527], ["Si", 0.9381, 0.1158, 0.1454], ["Zr", 0.7645, 0.5829, 0.1942], ["Zr", 0.499, 0.7276, 0.1938], ["Zr", 0.7234, 0.6698, 0.711], ["O", 0.0773, 0.5072, 0.7186], ["Si", 0.0392, 0.5777, 0.07], ["N", 0.2225, 0.195, 0.0649], ["O", 0.6631, 0.8398, 0.4426], ["Zr", 0.0772, 0.9088, 0.5807], ["Zr", 0.0574, 0.9063, 0.287], ["Si", 0.2639, 0.2876, 0.3167], ["O", 0.3612, 0.3538, 0.2379], ["Zr", 0.3397, 0.9544, 0.4158], ["O", 0.561, 0.2704, 0.364], ["N", 0.9636, 0.501, 0.5002], ["O", 0.1446, 0.9862, 0.8706], ["O", 0.3114, 0.7168, 0.0691], ["O", 0.7632, 0.119, 0.4236], ["N", 0.2643, 0.2743, 0.4652], ["O", 0.6711, 0.7801, 0.8359], ["O", 0.2987, 0.3704, 0.68], ["N", 0.1566, 0.9957, 0.4218], ["O", 0.0507, 0.7202, 0.0478], ["N", 0.3896, 0.574, 0.7962], ["O", 0.9028, 0.976, 0.1575], ["O", 0.6496, 0.0293, 0.2037], ["O", 0.4315, 0.074, 0.4921], ["Zr", 0.2746, 0.662, 0.4095], ["N", 0.8826, 0.378, 0.8338], ["O", 0.5725, 0.6549, 0.5771], ["Zr", 0.0905, 0.1682, 0.4284], ["Zr", 0.3927, 0.2655, 0.0751], ["O", 0.1991, 0.7954, 0.3305], ["O", 0.0508, 0.5058, 0.9461], ["O", 0.5507, 0.3553, 0.1277], ["O", 0.343, 0.4871, 0.0343], ["O", 0.9896, 0.8693, 0.7266], ["O", 0.9153, 0.8889, 0.4179], ["O", 0.1063, 0.3111, 0.8319], ["O", 0.4597, 0.4447, 0.4709], ["O", 0.8689, 0.6291, 0.794], ["O", 0.1281, 0.3212, 0.2877], ["O", 0.4696, 0.8132, 0.7217], ["Si", 0.6958, 0.108, 0.879], ["Zr", 0.4504, 0.2506, 0.5047], ["O", 0.427, 0.783, 0.444], ["N", 0.5691, 0.5855, 0.1213], ["O", 0.2786, 0.1417, 0.279], ["N", 0.3689, 0.5991, 0.2599], ["Si", 0.6032, 0.4639, 0.0452], ["O", 0.7657, 0.0072, 0.9506], ["Si", 0.9562, 0.6519, 0.487], ["Si", 0.2668, 0.9886, 0.7819], ["Zr", 0.7251, 0.3377, 0.7497], ["Si", 0.1856, 0.0949, 0.1721], ["N", 0.2467, 0.9124, 0.6527], ["O", 0.4595, 0.1104, 0.0982], ["O", 0.181, 0.5113, 0.4069], ["O", 0.9636, 0.655, 0.3401], ["Si", 0.5166, 0.9934, 0.158], ["O", 0.5645, 0.0559, 0.8569], ["O", 0.7739, 0.7519, 0.1511], ["Zr", 0.8538, 0.3412, 0.0121], ["Zr", 0.5336, 0.8826, 0.8713], ["O", 0.3389, 0.8989, 0.8803]]}, "structure_after_r2scan": {"lattice_angstrom": [[11.615, -0.024, 0.323], [-0.024, 11.006, 0.132], [0.323, 0.132, 11.632]], "sites_fractional": [["Si", 0.7987, 0.8446, 0.4681], ["O", 0.5619, 0.481, 0.9118], ["O", 0.4, 0.3229, 0.8766], ["Si", 0.0418, 0.4295, 0.8582], ["N", 0.0421, 0.0984, 0.2635], ["N", 0.0715, 0.72, 0.6014], ["N", 0.5523, 0.8721, 0.0469], ["Zr", 0.4815, 0.4986, 0.6258], ["O", 0.7648, 0.933, 0.5746], ["O", 0.8285, 0.2052, 0.1887], ["O", 0.1598, 0.5386, 0.1238], ["O", 0.7005, 0.466, 0.3021], ["O", 0.1737, 0.7192, 0.8434], ["N", 0.8249, 0.3168, 0.6167], ["Zr", 0.3014, 0.7218, 0.7146], ["Si", 0.9264, 0.3693, 0.5223], ["Zr", 0.516, 0.4609, 0.278], ["O", 0.9024, 0.3483, 0.3838], ["Si", 0.5577, 0.7477, 0.444], ["Zr", 0.0395, 0.4881, 0.3219], ["O", 0.647, 0.5055, 0.6915], ["Si", 0.3504, 0.271, 0.7481], ["Zr", 0.7392, 0.2784, 0.3282], ["O", 0.9874, 0.0725, 0.5664], ["Zr", 0.7417, 0.9191, 0.0923], ["O", 0.0501, 0.2968, 0.5409], ["O", 0.6947, 0.2693, 0.8704], ["N", 0.7578, 0.4369, 0.0411], ["O", 0.779, 0.0892, 0.7555], ["Zr", 0.1705, 0.44, 0.5716], ["Zr", 0.1338, 0.1812, 0.9348], ["O", 0.9812, 0.1675, 0.0417], ["N", 0.4649, 0.3, 0.6497], ["O", 0.4307, 0.9132, 0.2423], ["Zr", 0.1933, 0.8424, 0.0074], ["Si", 0.2954, 0.5736, 0.1065], ["N", 0.837, 0.7115, 0.5352], ["Zr", 0.8182, 0.1041, 0.5919], ["O", 0.3103, 0.5956, 0.5784], ["N", 0.518, 0.6632, 0.3337], ["N", 0.2777, 0.1458, 0.8011], ["Zr", 0.0114, 0.6853, 0.7772], ["Si", 0.4252, 0.4739, 0.8865], ["N", 0.1778, 0.9333, 0.1614], ["N", 0.9461, 0.5372, 0.1791], ["Si", 0.9367, 0.1077, 0.1692], ["Zr", 0.7708, 0.5724, 0.1699], ["Zr", 0.4844, 0.7208, 0.1666], ["Zr", 0.7158, 0.6817, 0.6802], ["O", 0.0729, 0.4969, 0.7336], ["Si", 0.0381, 0.5927, 0.0748], ["N", 0.2246, 0.1807, 0.0765], ["O", 0.6732, 0.827, 0.4083], ["Zr", 0.0769, 0.9098, 0.6221], ["Zr", 0.074, 0.8675, 0.316], ["Si", 0.2579, 0.2873, 0.3166], ["O", 0.3621, 0.332, 0.2298], ["Zr", 0.335, 0.9455, 0.398], ["O", 0.5639, 0.2821, 0.3478], ["N", 0.9873, 0.508, 0.509], ["O", 0.1389, 0.9897, 0.901], ["O", 0.3217, 0.7125, 0.0551], ["O", 0.7443, 0.1591, 0.4485], ["N", 0.2639, 0.2762, 0.4608], ["O", 0.6673, 0.7904, 0.8082], ["O", 0.2534, 0.3584, 0.6942], ["N", 0.1523, 0.9677, 0.4432], ["O", 0.0562, 0.7381, 0.0632], ["N", 0.3953, 0.5575, 0.775], ["O", 0.8923, 0.9729, 0.1473], ["O", 0.6391, 0.0107, 0.1998], ["O", 0.4242, 0.07, 0.4693], ["Zr", 0.3297, 0.6399, 0.3982], ["N", 0.924, 0.3391, 0.8636], ["O", 0.579, 0.6669, 0.5607], ["Zr", 0.097, 0.149, 0.4321], ["Zr", 0.3894, 0.2607, 0.0623], ["O", 0.2399, 0.7792, 0.3453], ["O", 0.0151, 0.5513, 0.9416], ["O", 0.5435, 0.3482, 0.1062], ["O", 0.3523, 0.4773, 0.0134], ["O", 0.974, 0.8559, 0.7635], ["O", 0.906, 0.8968, 0.3864], ["O", 0.1485, 0.3591, 0.9104], ["O", 0.4495, 0.456, 0.4506], ["O", 0.8454, 0.5877, 0.7594], ["O", 0.1275, 0.3253, 0.2901], ["O", 0.4465, 0.8026, 0.7357], ["Si", 0.6889, 0.1192, 0.8581], ["Zr", 0.4422, 0.2471, 0.4841], ["O", 0.428, 0.8098, 0.474], ["N", 0.5872, 0.5789, 0.1212], ["O", 0.2563, 0.1304, 0.294], ["N", 0.3653, 0.5733, 0.2266], ["Si", 0.6142, 0.4587, 0.0363], ["O", 0.7486, 0.082, 0.9786], ["Si", 0.9752, 0.6619, 0.5083], ["Si", 0.258, 0.9943, 0.8064], ["Zr", 0.7804, 0.4043, 0.7588], ["Si", 0.1764, 0.0837, 0.1853], ["N", 0.2327, 0.9151, 0.6877], ["O", 0.4594, 0.1055, 0.0932], ["O", 0.1955, 0.5161, 0.4036], ["O", 0.0206, 0.6864, 0.3695], ["Si", 0.5151, 0.9835, 0.1446], ["O", 0.5664, 0.0567, 0.8423], ["O", 0.768, 0.7501, 0.1364], ["Zr", 0.8255, 0.2701, 0.9992], ["Zr", 0.5255, 0.8798, 0.8623], ["O", 0.3383, 0.9184, 0.8992]]}, "run_times": ["r²SCAN and HSE06 on the channel's crystal in our DFT code (4 atoms): 11 s on 16 vCPUs (Intel Xeon).", "melt, quench and vibrations of the glass with PET-MAD, 6 runs (110 atoms): 3,071 to 3,466 s each on 4 vCPUs (AMD EPYC).", "r²SCAN relaxation of the glass in our DFT code, 6 runs (110 atoms): 198 to 617 s each on 16 vCPUs (AMD EPYC, Intel Xeon).", "levels of the glass in our DFT code, once with HSE06 and twice with dielectric-dependent PBE0, 6 runs (110 atoms): 205 to 353 s each on 16 vCPUs (AMD EPYC, Intel Xeon).", "melt and quench of the insulator on the channel with PET-MAD, 10 runs (291 atoms): 1,126 to 1,804 s each on 16 vCPUs (AMD EPYC, Intel Xeon).", "r²SCAN relaxation of the stack in our DFT code, 10 runs (381 atoms): 379 to 1,571 s each on 16 vCPUs (Intel Xeon)."]}